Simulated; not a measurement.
{"property": "core-level binding energies and their shifts (XPS)", "surface": "α-cristobalite SiO₂(101) with 4.9 single silanols per nm²", "species": "What this step leaves on the surface.", "step": "First ligand exchange, on α-cristobalite SiO₂(101) with 4.9 single silanols per nm²: Si(nPr)(OMe)₃ binds at O–H and loses OMe as MeOH", "equation": "O–H* + Si(nPr)(OMe)₃ → O–Si(nPr)(OMe)₂* + MeOH", "notation": "A star marks what is bound to the surface. nPr is propyl and OMe is methoxo.", "molecules": ["Si(nPr)(OMe)₃, trimethoxy(propyl)silane", "MeOH, methanol"], "structure_from": "r²SCAN+rVV10 in our DFT code relaxed it, after a search with a learned potential. In that functional the step's energy is -0.96 eV, where a negative one is downhill. That doesn't show that the step occurs, and the product may have lower forms.", "series": ["Core levels after a step on several surfaces: Si(nPr)(OMe)₃ binds at X–H and loses OMe as MeOH, changing the surface", "Core levels after a step on α-cristobalite SiO₂(101) with 4.9 single silanols per nm²: Si(nPr)L₃ binds at O–H and loses L as HL, changing the ligand L", "Core levels after a step on α-cristobalite SiO₂(101) with 4.9 single silanols per nm²: a precursor of Si binds at O–H and loses OMe as MeOH, changing the rest of the precursor", "Core levels after a step on α-cristobalite SiO₂(101) with 4.9 single silanols per nm²: Si(nPr)(OMe)₃ binds at O–H and loses L as HL, changing which ligand L reacts"], "slab": "The slab was cut from the bulk crystal, with two sheets of tetrahedra. Its lowest layers are held at the bulk's places, and their cut bonds are capped with H. Its top was annealed with the learned potential PET-MAD-S 1.6, and r²SCAN+rVV10 then chose among several forms. Here its cell has 66 O, 33 Si, 28 H and 5 C in all, on 1.63 nm², which makes 0.61 of the added species per nm².", "definition": "A binding energy is the energy that takes one electron out of that atom's core shell, with the other electrons relaxed and the nuclei held, as in the main line of an X-ray photoelectron spectrum (XPS). It counts from the clean face's vacuum level, with the substrate's own lines held where they are on the clean face, as spectra are aligned in practice. A measured spectrum counts from the sample's Fermi level, and so lies several eV lower, so it's the distances between the lines here, the substrate's included, that compare with one. A shift is this line less the other, so that a positive one is a higher binding energy. Its initial-state part is the change in the depth of the shell's Kohn–Sham level without a hole, and its final-state part is the rest, which is negative where the hole is better screened. Satellites, multiplets and vibrations are left out.", "method": "Plane-wave PAW DFT in VASP 6.6.1, in r²SCAN, HSE06 and PBEsol, all on that one structure, with a cutoff of 450 eV, real-space projectors, Gaussian smearing of 0.05 eV, the Γ point, and the Coulomb kernel cut off across the vacuum. The PAW files are O, Si_GW, H and C. Each energy is the difference of two self-consistent total energies, with and without the hole (ΔSCF). The hole is spherical and has no spin, and the rest of the core is frozen. The runs have no spin. The electron leaves the slab. Our own classical correction turns the thin slab, with a hole in every cell, into a thick solid with one hole. It treats the hole as a charge in a layered dielectric (after Komsa and Pasquarello, Phys. Rev. Lett. 110, 095505, 2013), whose permittivity is the slab's own answer to a field in r²SCAN. With a hole the bands' fillings are held, with few or no empty bands, so VASP's warnings of too few bands and of their order are expected. The energy is minimised until a step gains under 3 meV, or for at most 16 steps (twice, if those still gain over 30), in PBEsol from the ground state's orbitals, and then in each other functional from the last one's. That aims at the state which grows out of the ground state, though where the hole pulls an empty level down, electrons can drift into it. Charges are Bader's, from critic2, and count the hole's own. They're only a rough guide to a shift, since a hole makes its atom's basin swell, and the border between two atoms of one element moves easily. So a species' gain of Bader electrons overstates what the hole draws from the slab, most of all where its atom is bonded to the surface. A bond here is a distance within about 0.4 Å of the sum of two covalent radii. For H that is 0.3 Å, so a line's fragment may be named without an H that bridges to the surface.", "scale": "The calculation gives only differences, so each functional is made to match one measured line of each element, which no shift depends on: Si 2p3/2 at 107.1 eV in SiH4 gas (our estimate from the 107.3 eV that Ozaki et al., 2016 give for Si 2p, which we take for the doublet's centre); O 1s at 539.9 eV in H2O gas (as given by Ozaki et al., 2016); C 1s at 290.84 eV in CH4 gas (as given by Wang and Chong, 2025).", "known_errors": "Our lab check was on OH, water and small molecules on oxides, half of them on TiO₂. r²SCAN missed 14 measured shifts between two lines of one element in one sample by 0.30 eV on average, or 11% of their mean size (HSE06 by 0.31 eV and PBEsol by 0.29 eV), and by 1.1 at most, and had the right sign in 14 of the 14 of 0.2 eV or more. It missed 4 distances between lines of unlike elements by 0.34 eV on average, or 0.16% (HSE06 by 0.26 eV and PBEsol by 0.53 eV), and by 0.5 at most. That met our own marks. It had no case like this one, with such a species on this sort of substrate, so these values' errors may be larger. On the molecules by which we chose the PAW files, r²SCAN's shifts differed on average from those of all-electron PySCF, whose whole core relaxes, by 0.18 eV for Si (7%; 6 molecules; 0.11 eV in the final-state part alone), 0.03 eV for O (2%; 8 molecules; 0.05 eV in the final-state part alone) and 0.05 eV for C (1%; 10 molecules; 0.03 eV in the final-state part alone). In tests on a few insulators and semiconductors, a line moved by 0.03 eV on average and 0.16 at most with the holes twice as far apart, at the same coverage (21 holes, in PBEsol); by 0.03 eV on average and 0.10 at most with a thicker slab (9 holes, in PBEsol); by 0.01 eV on average and 0.08 at most with a finer k-mesh (15 holes, in PBEsol); by 0.03 eV on average and 0.13 at most with a cutoff of 600 eV and exact projectors (9 holes, in r²SCAN). Between our thin slabs of one compound, the distance of the substrate's own lines from each other varies by up to about 0.4 eV (0.7 in SrTiO₃). No shift of a surface species from a free molecule was checked against measurements, and such a one also has the error of the face's vacuum level. The lines are for this coverage, and include the field of the species in the other cells. In three PBEsol tests outside metals, a quarter of the coverage moved a line by 0.14 to 0.37 eV, or 14 to 27% of the species' change to the vacuum level. A line also depends on its structure: bonds 0.02 Å shorter moved one molecule's Hf 4f by 0.22 eV.", "substrate": {"about": "Its own lines are of a hole on one atom near the clean slab's middle, which is only 4 Å under its outermost atoms, moved by their initial-state shifts to the mean of that element's atoms there.", "binding_energy_eV": {"Si 2p3/2": {"r²SCAN": 108.64, "HSE06": 108.69, "PBEsol": 108.4}, "O 1s": {"r²SCAN": 537.97, "HSE06": 537.95, "PBEsol": 537.94}}, "electronic_permittivity_in_the_slab's_middle_in_r²SCAN": 2.2, "change_of_the_vacuum_level_from_the_clean_face's_in_r²SCAN_eV": -0.65}, "lines": [{"line": "Si 2p3/2", "atom": "Si1", "which_is": "Si in C5H13O2Si, bonded to 2 O and C, and to O of the surface", "atoms_like_it_with_itself": 1, "bond_lengths_ang": {"O": [1.64, 1.64], "C": [1.86], "surface O": [1.62]}, "height_over_the_clean_face's_outermost_heavy_atom_ang": 1.2, "binding_energy_eV": {"r²SCAN": 107.95, "HSE06": 107.99, "PBEsol": 107.8}, "shifts": [{"from": "the substrate's own line", "eV": {"r²SCAN": -0.7, "HSE06": -0.7, "PBEsol": -0.61}, "initial-state_part_in_r²SCAN_eV": -0.56, "final-state_part_in_r²SCAN_eV": -0.14}, {"from": "free Si(nPr)(OMe)3's Si bonded to 3 O and C", "eV": {"r²SCAN": 0.82, "HSE06": 0.82, "PBEsol": 0.77}, "initial-state_part_in_r²SCAN_eV": 1.44, "final-state_part_in_r²SCAN_eV": -0.62}], "in_r²SCAN": {"bader_charge_without_and_with_the_hole_e": [3.09, 2.91], "species'_gain_of_bader_electrons_with_the_hole": 0.21, "correction_for_the_hole's_images_already_included_eV": 2.2}}, {"line": "O 1s", "atom": "O2", "which_is": "O in C5H13O2Si, bonded to C and Si", "atoms_like_it_with_itself": 2, "bond_lengths_ang": {"C": [1.43], "Si": [1.64]}, "hydrogen_bonds": ["accepted from O, 1.86 Å from the H"], "height_over_the_clean_face's_outermost_heavy_atom_ang": 1.4, "binding_energy_eV": {"r²SCAN": 538.34, "HSE06": 538.31, "PBEsol": 538.4}, "shifts": [{"from": "the substrate's own line", "eV": {"r²SCAN": 0.36, "HSE06": 0.36, "PBEsol": 0.46}, "initial-state_part_in_r²SCAN_eV": 0.36, "final-state_part_in_r²SCAN_eV": 0.0}, {"from": "free Si(nPr)(OMe)3's O bonded to C and Si", "eV": {"r²SCAN": 0.55, "HSE06": 0.55, "PBEsol": 0.51}, "initial-state_part_in_r²SCAN_eV": 1.34, "final-state_part_in_r²SCAN_eV": -0.79}], "in_r²SCAN": {"bader_charge_without_and_with_the_hole_e": [-1.39, -0.79], "species'_gain_of_bader_electrons_with_the_hole": 0.1, "correction_for_the_hole's_images_already_included_eV": 2.2}}, {"line": "C 1s", "atom": "C3", "which_is": "C in C5H13O2Si, bonded to 3 H and O", "atoms_like_it_with_itself": 2, "bond_lengths_ang": {"H": [1.09, 1.09, 1.09], "O": [1.43]}, "height_over_the_clean_face's_outermost_heavy_atom_ang": 1.7, "binding_energy_eV": {"r²SCAN": 292.29, "HSE06": 292.31, "PBEsol": 292.18}, "shifts": [{"from": "free Si(nPr)(OMe)3's C bonded to 3 H and O (the mean of 3 such atoms, at 292.16 eV in r²SCAN, which lie from 292.09 to 292.29)", "eV": {"r²SCAN": 0.13, "HSE06": 0.13, "PBEsol": 0.08}, "initial-state_part_in_r²SCAN_eV": 0.81, "final-state_part_in_r²SCAN_eV": -0.68}], "in_r²SCAN": {"bader_charge_without_and_with_the_hole_e": [0.49, -0.56], "species'_gain_of_bader_electrons_with_the_hole": 0.08, "range_of_the_like_atoms'_initial-state_shifts_from_this_one_eV": [0.0, 0.12], "correction_for_the_hole's_images_already_included_eV": 2.23}}, {"line": "C 1s", "atom": "C4", "which_is": "C in C5H13O2Si, bonded to 2 H, C and Si", "atoms_like_it_with_itself": 1, "bond_lengths_ang": {"H": [1.1, 1.1], "C": [1.54], "Si": [1.86]}, "height_over_the_clean_face's_outermost_heavy_atom_ang": 2.3, "binding_energy_eV": {"r²SCAN": 290.21, "HSE06": 290.27, "PBEsol": 290.28}, "shifts": [{"from": "free Si(nPr)(OMe)3's C bonded to 2 H, C and Si", "eV": {"r²SCAN": 0.43, "HSE06": 0.44, "PBEsol": 0.39}, "initial-state_part_in_r²SCAN_eV": 1.0, "final-state_part_in_r²SCAN_eV": -0.57}], "in_r²SCAN": {"bader_charge_without_and_with_the_hole_e": [-0.69, -1.37], "species'_gain_of_bader_electrons_with_the_hole": 0.09, "correction_for_the_hole's_images_already_included_eV": 2.28}}, {"line": "C 1s", "atom": "C5", "which_is": "C in C5H13O2Si, bonded to 3 H and C", "atoms_like_it_with_itself": 1, "bond_lengths_ang": {"H": [1.09, 1.09, 1.09], "C": [1.52]}, "height_over_the_clean_face's_outermost_heavy_atom_ang": 1.3, "binding_energy_eV": {"r²SCAN": 290.2, "HSE06": 290.22, "PBEsol": 290.16}, "shifts": [{"from": "free Si(nPr)(OMe)3's C bonded to 3 H and C", "eV": {"r²SCAN": -0.22, "HSE06": -0.22, "PBEsol": -0.3}, "initial-state_part_in_r²SCAN_eV": 0.54, "final-state_part_in_r²SCAN_eV": -0.76}], "in_r²SCAN": {"bader_charge_without_and_with_the_hole_e": [0.03, -1.08], "species'_gain_of_bader_electrons_with_the_hole": 0.06, "correction_for_the_hole's_images_already_included_eV": 2.2}}, {"line": "C 1s", "atom": "C6", "which_is": "C in C5H13O2Si, bonded to 2 H and 2 C", "atoms_like_it_with_itself": 1, "bond_lengths_ang": {"H": [1.09, 1.09], "C": [1.52, 1.54]}, "height_over_the_clean_face's_outermost_heavy_atom_ang": 1.7, "binding_energy_eV": {"r²SCAN": 290.55, "HSE06": 290.58, "PBEsol": 290.56}, "shifts": [{"from": "free Si(nPr)(OMe)3's C bonded to 2 H and 2 C", "eV": {"r²SCAN": -0.02, "HSE06": -0.02, "PBEsol": -0.07}, "initial-state_part_in_r²SCAN_eV": 0.59, "final-state_part_in_r²SCAN_eV": -0.61}], "in_r²SCAN": {"bader_charge_without_and_with_the_hole_e": [0.08, -1.04], "species'_gain_of_bader_electrons_with_the_hole": 0.06, "correction_for_the_hole's_images_already_included_eV": 2.24}}, {"line": "O 1s", "atom": "O7", "which_is": "surface O bonded to Si, and to Si of the species", "atoms_like_it_with_itself": 1, "bond_lengths_ang": {"Si": [1.61], "species Si": [1.62]}, "height_over_the_clean_face's_outermost_heavy_atom_ang": -0.4, "binding_energy_eV": {"r²SCAN": 537.98, "HSE06": 537.93, "PBEsol": 537.96}, "shifts": [{"from": "the substrate's own line", "eV": {"r²SCAN": 0.01, "HSE06": -0.02, "PBEsol": 0.02}, "initial-state_part_in_r²SCAN_eV": 0.08, "final-state_part_in_r²SCAN_eV": -0.07}], "in_r²SCAN": {"bader_charge_without_and_with_the_hole_e": [-1.63, -0.91], "correction_for_the_hole's_images_already_included_eV": 2.08}}], "agreement_of_the_functionals": {"shifts_whose_sign_they_agree_on": 6, "shifts_whose_sign_they_disagree_on": 0, "other_shifts_within_0.1_eV_of_zero_in_one_or_more": 3, "their_mean_span": "0.06 eV, or 17% of the shifts' mean size"}, "clean_face's_top_atoms'_binding_energies_in_r²SCAN_eV": ["O bonded to H and Si, 0.3 Å deep: 538.52", "Si bonded to 4 O, 1.4 Å deep: 108.74", "O bonded to 2 Si, 1.3 Å deep: 538.13", "Si bonded to 4 O, 1.8 Å deep: 108.64", "O bonded to 2 Si, 1.9 Å deep: 538.04", "Si bonded to 4 O, 2.3 Å deep: 108.73", "O bonded to 2 Si, 2.9 Å deep: 537.98", "Si bonded to 4 O, 2.9 Å deep: 108.63"], "structure": {"about": "In Å, with z along the outward normal. The atoms with lines are numbered, and the rest of the species and the slab's nearest atoms follow.", "cell_ang": [[12.857, 0.0, 0.0], [-2.052, 12.692, 0.0], [0.0, 0.0, 22.0]], "atoms": ["Si1 0.00 0.00 0.00", "O2 1.30 -0.97 0.22", "C3 1.23 -2.37 0.52", "C4 -1.40 -0.34 1.17", "C5 -2.37 -2.45 0.08", "C6 -2.63 -1.02 0.55", "O7 -0.51 -0.06 -1.53", "H -3.27 -2.90 -0.33", "H -1.61 -2.48 -0.71", "H -2.01 -3.08 0.90", "H -3.00 -0.42 -0.29", "H -3.44 -1.03 1.29", "H -1.70 0.63 1.58", "H -1.04 -0.92 2.02", "C 1.45 1.95 1.22", "O 0.59 1.53 0.15", "H 1.47 3.03 1.22", "H 1.08 1.60 2.18", "H 2.46 1.56 1.04", "H 0.58 -2.54 1.39", "H 0.85 -2.93 -0.33", "H 2.24 -2.72 0.74", "Si -0.49 -0.72 -3.00", "H -0.17 2.80 -0.69", "H 2.73 -0.26 -0.72", "O 3.43 0.34 -1.02", "O 3.52 -3.24 -1.46", "O 0.14 0.35 -4.04", "O -1.98 -1.16 -3.42", "O 0.38 -2.08 -2.99", "O -0.71 3.51 -1.10", "O -4.45 -1.28 -2.49", "O -0.73 -4.46 -2.50", "O -6.03 -3.02 -1.16", "H -5.84 -3.96 -1.13", "H 4.42 -3.03 -1.18", "O -3.32 -4.57 -2.94", "O -3.28 1.05 -3.06", "Si -3.45 -0.49 -3.49", "Si 0.31 -3.64 -3.43", "O 1.78 -4.23 -3.20", "Si -5.73 -2.27 -2.58", "Si 0.94 1.76 -4.01", "O 2.10 1.74 -2.89", "O -2.36 -6.15 -1.15", "Si -2.01 -5.45 -2.58"]}, "run_times": ["the ground state of a slab in VASP, in PBEsol and then r²SCAN and then HSE06, with its answer to a field (132 atoms): 1,082 s on 16 vCPUs (AMD EPYC).", "a core hole of a slab in VASP, in PBEsol and then r²SCAN and then HSE06, 7 runs (132 atoms): 540 to 1,194 s each on 16 vCPUs (AMD EPYC, Intel Xeon)."]}